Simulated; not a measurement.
{"formula": "YRh5", "space_group": "P6/mmm", "property": "shifts of the vibrations at Γ with pressure", "method": {"name": "harmonic modes at Γ, from force constants by perturbation theory in r²SCAN, in cells with 2% less and more volume, with the shape and atoms relaxed", "program": "The DFT code, with our own scripts for the modes and their slopes", "known_error": "In our only test on a metal, Sb, the slope was nearly twice the measured one, while in 14 insulators without moments, half of 62 measured slopes, all under 10 cm⁻¹ per GPa, were met within 0.4."}, "notes": ["A Grüneisen parameter is −d ln ν/d ln V, and a slope is that times the frequency over the bulk modulus, both at zero pressure and 0 K.", "A line whose frequency is imaginary or zero is given no shift.", "In our tests, two codes' Grüneisen parameters differed by up to 0.15 for lines above 170 cm⁻¹, and mostly by up to 0.4 for those from 90 to 150, and none under 90 was compared. For a line near 90 cm⁻¹ that pressure softens fast, they were −5.9 and −4.4.", "A negative frequency is an imaginary one.", "The k-points can move a metal's low modes far: in our tests a denser mesh raised one by half in one metal, and made a large imaginary one real in another."], "caution": "Some of these results are doubtful; see the notes after them.", "structure": {"cell": {"a": 5.182, "c": 4.29}, "sites": [["Y", "1a", 0, 0, 0], ["Rh", "2c", "1/3", "2/3", 0], ["Rh", "3g", 0.5, 0, 0.5]], "relaxed_in": "r²SCAN", "starting_structure": "a measured one from the Crystallography Open Database"}, "values": {"highest_mode_slope_cm-1_per_GPa": null, "highest_mode_gruneisen_parameter": null, "least_gruneisen_parameter_of_modes_from_50_cm-1": null, "modes": [{"frequency_cm-1": -37, "symmetry": "B1u", "allowed_in": "neither Raman nor infrared", "gruneisen_parameter": null, "slope_cm-1_per_GPa": null, "kinetic_energy_and_motion": "Rh 100%"}, {"frequency_cm-1": 57, "symmetry": "A2u", "allowed_in": "infrared", "gruneisen_parameter": null, "slope_cm-1_per_GPa": null, "kinetic_energy_and_motion": "Y 85%, Rh 15%"}, {"frequency_cm-1": 99, "symmetry": "E1u", "allowed_in": "infrared", "gruneisen_parameter": null, "slope_cm-1_per_GPa": null, "kinetic_energy_and_motion": "Rh 73%, Y 27%"}, {"frequency_cm-1": 123, "symmetry": "E2g", "allowed_in": "Raman", "gruneisen_parameter": null, "slope_cm-1_per_GPa": null, "kinetic_energy_and_motion": "Rh 100%"}, {"frequency_cm-1": 128, "symmetry": "E1u", "allowed_in": "infrared", "gruneisen_parameter": null, "slope_cm-1_per_GPa": null, "kinetic_energy_and_motion": "Rh 63%, Y 37%"}, {"frequency_cm-1": 141, "symmetry": "E2u", "allowed_in": "neither Raman nor infrared", "gruneisen_parameter": null, "slope_cm-1_per_GPa": null, "kinetic_energy_and_motion": "Rh 100%"}, {"frequency_cm-1": 176, "symmetry": "E1u", "allowed_in": "infrared", "gruneisen_parameter": null, "slope_cm-1_per_GPa": null, "kinetic_energy_and_motion": "Rh 79%, Y 21%"}, {"frequency_cm-1": 209, "symmetry": "B1g", "allowed_in": "neither Raman nor infrared", "gruneisen_parameter": null, "slope_cm-1_per_GPa": null, "kinetic_energy_and_motion": "Rh 100%"}, {"frequency_cm-1": 245, "symmetry": "A2u", "allowed_in": "infrared", "gruneisen_parameter": null, "slope_cm-1_per_GPa": null, "kinetic_energy_and_motion": "Rh 99%"}, {"frequency_cm-1": 273, "symmetry": "B2u", "allowed_in": "neither Raman nor infrared", "gruneisen_parameter": null, "slope_cm-1_per_GPa": null, "kinetic_energy_and_motion": "Rh 100%"}], "bulk_modulus_GPa": 197, "percent_change_of_axes_for_1_percent_of_volume": {"a": 0.37, "c": 0.26}}, "ground_state": {"method": "r²SCAN", "program": "dft", "energy_above_hull_meV_per_atom": 79, "magnetic_order": "none"}, "notes_on_the_results": {"notes": ["If it's really a metal, free electrons largely hide the infrared lines.", "An imaginary frequency means that in r²SCAN the crystal would distort along that vibration. Moving the atoms along the vibration at 37i cm⁻¹ would lower the space group to P-62m.", "No shift counts as a value, since the structure is unstable as calculated.", "Its harmonic spectrum, by frozen waves, has a mode of 71i cm⁻¹ at A, so the crystal may distort at 0 K, and all of this is for the undistorted structure."]}, "run_times": {"this_property": ["r²SCAN relaxation in a fixed cell, 3 runs (6 atoms, 1,200 k-points, 1 step): 9 to 16 s each on 4 vCPUs, summing to 36 s.", "r²SCAN relaxation in a fixed cell, 2 runs (6 atoms, 1,200 k-points, 1 step): 6 to 7 s each on 16 vCPUs (Intel Xeon).", "r²SCAN DFPT Γ-point phonons with their ground state, 3 runs (6 atoms, 1,200 k-points): 3.5 to 6.6 min each on 16 vCPUs (AMD EPYC), summing to 15 min.", "Together these used 4.0 vCPU-hours."]}}